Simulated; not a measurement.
{"formula": "ZnSiN2", "space_group": "Pna2_1", "property": "point defect", "of": {"defect": "Li on Zn's site"}, "method": {"name": "HSE06 supercell at one k-point, with the atoms relaxed from where r²SCAN left them after a search in PBEsol, and corrected for its size, with r²SCAN's changes of energy in a larger supercell of 160 atoms", "program": "VASP 6.6.1, with our DFT code for the band gap and the permittivities, and pydefect 0.10.1 for the correction", "known_error": "Only two deep acceptors' levels were checked, which were 0.06 and 0.13 eV deeper than measured; it binds localised holes less deeply than our study in r²SCAN, by up to 2 eV in the widest gaps; those tests had no larger supercell and no relaxation in the hybrid."}, "notes": ["Charges from +1 to −1 were calculated, in a supercell of 64 atoms whose images lie 9.6 Å apart. There, at one mean-value k-point, away from Γ, VASP relaxed 19 defect structures with PBEsol, and then, with r²SCAN, the best at each charge that the defect held. A relaxation stops, often at its first step in the second functional, once it is predicted to gain under 4 meV more in the first or 8 meV in the second, and that gain is counted. One that runs out of steps may have up to 50 meV left. The size correction (after Kumagai and Oba) uses a static permittivity of 9.0 to 9.8 by axis.", "VASP then relaxed the perfect cell and four of the defect's structures in HSE06, on the same lattice. The perfect cell's atoms moved by up to 0.01 Å, which gained 0.01 eV, and the defect's structures were given the same moves beforehand. The valence-band top is the perfect cell's highest level, moved by r²SCAN's step from its k-point to the true top. The gap of 4.83 eV is HSE06's by our DFT code on r²SCAN's structure, less the 0.02 eV by which relaxing narrowed it at the cell's k-point.", "Only the nearest neighbours are listed, so longer bonds may be left out.", "The remaining notes are on the crystal's structure and ground state.", "The gap in r²SCAN is typically 20 to 30% too narrow, by our tests."], "caution": "Some of these results are doubtful; see the notes after them.", "structure": {"cell": {"a": 5.235, "b": 6.254, "c": 5.022}, "sites": [["Zn", "4a", 0.0836, 0.1245, 0], ["Si", "4a", 0.0727, 0.6251, 0.001], ["N", "4a", 0.0555, 0.5988, 0.3469], ["N", "4a", 0.1077, 0.1519, 0.4055]], "relaxed_in": "r²SCAN", "starting_structure": "a calculated one from the Materials Project"}, "values": {"host_band_gap_eV": 4.83, "stable_charges": [0, -1], "further_charges_may_be_stable": true, "transition_levels": [{"charges": "0/-1", "above_valence_band_eV": 0.59, "below_conduction_band_eV": 4.24}], "capture_of_a_carrier": {"charge_before": 0, "captures": "electron", "zero_phonon_line_eV": 4.24, "relaxation_energy_eV": 0.85, "mean_phonon_energy_meV": 75, "huang_rhys_factor": 11.3, "classical_barrier_to_nonradiative_capture_eV": 3.39, "emission_peak_if_radiative_eV": 3.39, "emission_width_at_300_K_eV": 0.63}}, "ground_state": {"method": "r²SCAN", "program": "our DFT code", "energy_above_hull_meV_per_atom": 0, "magnetic_order": "none"}, "notes_on_the_results": {"notes": ["With r²SCAN, VASP also relaxed the states that are stable or nearly so in a larger supercell, of 160 atoms whose images lie 12.5 Å apart, and corrected them likewise. That changed their energies by −0.01 eV at 0 and 0.00 eV at −1. HSE06 wasn't run in that cell, and its energies at those charges are given the same changes.", "As the Fermi level rises through the gap, the defect's charge goes from 0 to −1. (0/−1) lies 0.59 eV above the valence-band top and 4.24 eV below the conduction-band bottom. No positive state was found to be stable in the gap (but no starting structure put a second hole into the first one's distortion).", "Counting from the valence-band top, the study from r²SCAN's energies, in HSE06's gap of 4.85 eV on r²SCAN's structure, has (0/−1) at 0.79 eV. That study's energy at a charge of 0 isn't plain r²SCAN's, whose self-interaction tends to spread a carrier. The trapped hole's energy is taken from its orbital, as calculated in the same structure without that carrier.", "At a charge of −1, it has 4 N at 2.05 to 2.10 Å, where Zn had 4 N at 2.03 to 2.06 Å. At a charge of 0, with one unpaired electron and 66% of the atoms' spin on one N, it has 3 N at 2.00 Å, where Zn had 4 N at 2.03 to 2.06 Å (of which 1 N is now 2.52 Å away), and lies 0.3 Å off the site.", "The defect's own relaxation in HSE06 gained 0.01 eV at +1, 0.01 eV at 0 and 0.00 eV at −1. With self-interaction taken out, the study in r²SCAN traps a hole 0.79 eV from the valence-band top, at a charge of 0. Methods can differ by half an eV or more on such a carrier, even on one structure.", "At a charge of 0 the defect can capture an electron from the conduction-band bottom, which frees 4.24 eV. The atoms then move, by 1.5 amu^½ Å in mass-weighted distance, and give 0.85 eV to phonons, so the emission peaks at 3.39 eV. Of that relaxation, 0.19 eV is the correction for the cell's size, mostly for the ions' polarisation beyond it. The motion and its forces are only those within the cell. By the forces that set off that motion, the phonons' mean energy is 75 meV, and so the Huang–Rhys factor is 11. That makes the band 0.59 eV wide at half its height in the cold, and 0.63 eV at 300 K. The two states' parabolas cross 3.4 eV up, which is the classical barrier to capture without light. Any error in HSE06's gap passes into these energies. Stiff modes rule the phonons' mean energy, so the Huang–Rhys factor is a lower bound. In our one test, HSE06 put the emission of C in GaN 0.6 eV too low.", "HSE06 often makes so wide a gap too narrow, by a few tenths of an eV or, in the widest, by over 2 eV, so levels may lie further from one edge or both than is given, and one just inside the true gap may be missed."]}, "run_times": {"this_property": ["Our DFT code, r²SCAN single point (16 atoms, 72 k-points): 8 s on 4 vCPUs (Intel Xeon 6975P-C).", "Our DFT code, HSE06 single point with band energies (16 atoms, 36 k-points, bands at 8 k-points): 66 s on 16 vCPUs (AMD EPYC).", "Our DFT code, r²SCAN single point with band energies (16 atoms, 108 k-points, bands at 4 k-points): 10 s on 4 vCPUs (AMD EPYC).", "Our DFT code, r²SCAN DFPT Γ-point phonons, permittivity and Born charges with their ground state (16 atoms, 72 k-points, further k-points of its own for the field's response): 4 s on one H100 GPU.", "pydefect, finite-size charge corrections, 28 runs: 2 to 3 s each on 4 vCPUs, summing to 58 s.", "Its runs, timed or not, include those on the perfect crystal, and the semilocal search for the defect's structures."]}}